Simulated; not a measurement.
{"formula": "HfZr2NbN4", "space_group": "P2/m", "property": "plasma frequency and Fermi velocity", "method": {"name": "r²SCAN", "program": "The DFT code and BoltzTraP2 26.3.1", "known_error": "In our tests on 28 metals, its plasma frequencies missed the measured ones by 13% in the median and were mostly too high, most of all in the magnets Fe and FeSn, at 1.7 and 2.6 times the measured."}, "notes": ["BoltzTraP2 interpolated the bands from 1616 irreducible k-points. The sums over the Fermi surface are at 300 K, without spin–orbit coupling. The plasma frequency is Drude's, unscreened. All electrons are taken to have one mean free path λ, which isn't calculated. Correlations that make electrons heavier are left out."], "values": {"plasma_frequency_eV": 7.06, "rms_fermi_velocity_1e5_m_per_s": 7.79, "resistivity_times_mean_free_path_1e-16_ohm_m2": 8.06, "lowest_plasma_frequency_eV": 6.02, "highest_plasma_frequency_eV": 7.95, "resistivity_times_mean_free_path_along_best_axis_1e-16_ohm_m2": 6.63, "resistivity_times_mean_free_path_along_worst_axis_1e-16_ohm_m2": 10.5}, "structure": {"cell": {"a": 5.534, "b": 3.202, "c": 5.556, "beta": 109.48}, "sites": [["Hf", "1a", 0, 0, 0], ["Zr", "1e", 0.5, 0.5, 0], ["Zr", "1g", 0.5, 0, 0.5], ["Nb", "1f", 0, 0.5, 0.5], ["N", "2m", 0.2467, 0, 0.7536], ["N", "2n", 0.2441, 0.5, 0.242]], "relaxed_in": "r²SCAN", "starting_structure": "a calculated one from the Alexandria database"}, "ground_state": {"method": "r²SCAN", "program": "dft", "energy_above_hull_meV_per_atom": 79, "magnetic_order": "none"}, "notes_on_the_results": {"notes": ["The plasma frequency is 7.95 eV along b, 7.08 at 8° from a and 6.02 at 8° from the normal to the ab plane, with a root mean square of 7.06. On their own k-mesh, these sums have 0.37 states per eV and atom at the Fermi level.", "The resistivity times λ is 6.63 × 10⁻¹⁶ Ω m² along b, 7.89 at 11° from a and 10.5 at 11° from the normal to the ab plane, with a harmonic mean of 8.06."]}, "run_times": {"this_property": ["r²SCAN single point with band energies, 5 runs (8 atoms, 432 k-points): from 8 s (bands at 225 k-points) to 30 s (bands at 1,616 k-points) on 16 vCPUs (AMD EPYC), summing to 69 s.", "BoltzTraP2, band interpolation and Boltzmann transport, 3 runs (8 atoms, 5 bands): from 9 s (612 irreducible k-points) to 21 s (1,616 irreducible k-points) on 4 vCPUs, summing to 41 s.", "Together these used 21 vCPU-minutes."]}}